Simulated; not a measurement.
{"property": "adsorption energy", "adsorbate": "SiMe3(OH)", "adsorbate_name": "hydroxytrimethylsilane", "adsorbate_formula": "C3H10OSi", "surface": "bare W(110)", "series": ["Adsorption of trimethylsilyl compounds, Me3SiX, on bare W(110), changing the group X", "Adsorption of SiMe3(OH) on the close-packed faces of bare metals, changing the metal", "Adsorption of SiMe3(OH) on the metals, nitrides and oxides that meet in selective deposition, changing the surface"], "definition": "The energy of the slab with one adsorbate, less those of the relaxed clean slab and the free adsorbate, so that a negative one means binding. It has no zero-point, thermal or spin–orbit term.", "method": "Plane-wave PAW DFT, with a dipole correction and Gaussian smearing of 0.2 eV, extrapolated to none. r²SCAN+rVV10 relaxed the slabs at a cutoff of 570 eV with a Γ-centred 3×3 mesh. rev-vdW-DF2 and vdW-DF2 each relaxed the lowest structure and its references again, with no search of its own (so a looser form may be lower in it) and with the slab scaled to its own lattice, at 510 eV (570 for vdW-DF2). The free adsorbate is in a box, at Γ with 0.01 eV of smearing, relaxed from a conformer that the learned potential OrbMol chose. The DFT code's cutoffs are the middle of a smooth edge, and its single points have its search for lower electronic states. The slab's runs have no spin.", "slab": "The slab was cut from the bulk crystal, with 4 atomic layers. The lowest 2 are held at the bulk's places. Its cell has 64 W, and one adsorbate on one side, which is 0.88 per nm².", "search": "The learned potential PET-MAD with D3 and another learned potential proposed poses from 240 starts and 48 further moves. DFT took a few steps in 10 trials, and went on to relax 5. The search was for the whole molecule, and didn't look for its reactions, whose products may lie much lower. Starts were put in contact, so a barrier may lie between the gas and a structure here.", "known_errors": "Against 16 measured energies of NH₃ and small organic molecules on Cu, Ag, Au and Pt, r²SCAN+rVV10 failed our check. It missed them by 0.22 eV on average (31% of their mean), always binding too strongly, and changes between like cases by 0.22 eV (42%). The other methods' errors in the energies were 11% in rev-vdW-DF2, 34% in vdW-DF2 and 55% in RPBE (4 cases). None of those adsorbates had Si. Against the RPA on its own structures, on Cu, Ru, Mo and TiN, r²SCAN+rVV10 bound molecules more strongly by 0.42 eV on average (44%, in 38 cases), and atoms and radicals by 0.45 eV (12%, in 17). rev-vdW-DF2 did so by 21% and 13%. In 70 random cases, two searches that were at least as thorough as this one differed by over 0.05 eV in five (by up to 1.2 eV, or about 50%), and in a sixth only one of them found a minimum with the molecule whole. So a lower structure is missed in a few per cent or more. In 25 cases, 1.3 to 2 times the area moved the energy by 0.02 eV on average (1%), and 0.19 at most. On ten metallic faces two more held layers moved CO's and O's energies by 0.06 eV on average (2%), and by 0.13 at most.", "adsorption_energy_eV": {"r²SCAN+rVV10": -1.24, "rev-vdW-DF2": -1.06, "vdW-DF2": -0.8}, "agreement": "The 3 functionals agree on the sign. They span 0.44 eV, or 35% of r²SCAN+rVV10's value.", "log10_of_the_desorption_rate_per_s": {"about": "Only an estimate, which takes the binding energy for the barrier. Its prefactor of 1e16 per second is assumed, and could be off by two or three powers of ten. Each 0.1 eV of error in the energy is about another, and r²SCAN+rVV10 mostly binds too strongly, so the true rate is probably higher, and may lie outside the range. A reaction may come first.", "150 °C": {"r²SCAN+rVV10": 1, "range_over_the_functionals": [1, 6]}, "300 °C": {"r²SCAN+rVV10": 5, "range_over_the_functionals": [5, 9]}}, "in_r²SCAN+rVV10": {"geometry": {"about": "A bond here is a distance within 0.4 Å of the sum of two covalent radii, or 0.3 Å with H.", "binding": "Its O is bonded to 1 W of the surface.", "bonds_to_the_surface": {"adsorbate O (which had bonds to 1 H and 1 Si) to surface W": {"ang": [2.2], "bond_index_ICOBI": [0.32]}}, "height_of_its_lowest_O_over_the_outermost_W_ang": 2.31, "its_most_changed_bonds_free_and_adsorbed_ang": {"Si–O": [[1.657, 1.718]], "Si–C": [[1.867, 1.851], [1.867, 1.859], [1.858, 1.852]], "O–H": [[0.958, 0.969]]}, "angles_free_and_adsorbed_deg": {"at its bonded O": [[117.7], [115.4]]}, "largest_move_in_the_slab_but_for_H_ang": {"W": 0.12}, "shortest_distance_to_its_periodic_images_ang": 6.57}, "parts_of_the_energy_eV": {"straining_the_slab": 0.11, "straining_the_adsorbate": 0.12, "joining_the_two_in_those_shapes": -1.47}, "rVV10's_term_within_the_whole_eV": -0.45, "bader_charges_e": {"net_on_the_adsorbate's_atoms": -0.02, "at_its_closest_bonds_before_and_after": {"adsorbate O (which had bonds to 1 H and 1 Si)": [-1.43, -1.45], "surface W": [-0.06, 0.24]}}, "dipole_of_the_free_adsorbate_debye": 1.27, "work_function_clean_and_covered_eV": [4.99, 3.87], "d_band_centre_of_the_clean_site_from_the_fermi_level_eV": {"W": 0.0}, "structure": {"about": "In Å, from the slab's nearest atom, with z along the outward normal.", "cell_ang": [[10.951, 0.0, 0.0], [-3.65, 10.325, 0.0], [0.0, 0.0, 28.0]], "adsorbate": ["Si -0.70 -0.47 3.60", "C -2.47 0.07 3.57", "H -2.97 -0.21 4.50", "H -3.03 -0.40 2.75", "H -2.56 1.15 3.45", "C 0.25 0.33 4.98", "H 1.30 0.04 4.96", "H -0.16 0.03 5.95", "H 0.20 1.42 4.92", "C -0.52 -2.32 3.61", "H -0.81 -2.71 4.59", "H -1.16 -2.80 2.86", "H 0.51 -2.62 3.41", "O 0.08 0.12 2.19", "H 0.68 0.87 2.34"], "nearest_atoms_of_the_slab": ["W 0.00 0.00 0.00", "W -2.75 -0.01 -0.13", "W -1.83 -2.59 -0.13", "W 1.84 2.61 -0.13", "W 2.76 0.02 -0.13", "W -0.90 2.61 -0.14", "W 0.91 -2.59 -0.14", "W -5.47 0.01 -0.12", "W -0.91 -5.16 -0.12", "W -4.57 -2.58 -0.12"]}}, "as_the_other_functionals_relaxed_it": {"rev-vdW-DF2": {"lattice_longer_by_percent": 0.3, "bond_from_its_O_to_W_ang": 2.21}, "vdW-DF2": {"lattice_longer_by_percent": 2.7, "bond_from_its_O_to_W_ang": 2.33}}, "orbital_levels_from_the_vacuum_eV": {"about": "An empty level within 1.2 eV of the vacuum is left out.", "r²SCAN+rVV10": {"free_adsorbate": {"highest_filled": -6.87}}}, "runs_below": "They are those on the slab with its adsorbate, and any that ran out of memory. The references' had like inputs, and are left out with their warnings. The first steps were stopped after six on purpose, which the DFT code can call a failure.", "run_times": ["relaxations with a learned potential, and not DFT (79 atoms): 25 s on one shared H100.", "search for poses with the learned potential PET-MAD-S 1.6.0 and D3 (79 atoms): 551 s on 16 vCPUs (Intel Xeon).", "r²SCAN+rVV10 first steps from several poses in the DFT code, 3 runs (79 atoms): 883 to 2,528 s each on 8 vCPUs (AMD EPYC).", "r²SCAN+rVV10 relaxation, 4 runs (79 atoms): 148 to 1,891 s each on 8 vCPUs (AMD EPYC).", "run in the DFT code that needed more memory, 2 runs: 329 to 465 s each on 8 vCPUs (AMD EPYC).", "r²SCAN+rVV10 single point (79 atoms): 321 s on 16 vCPUs (AMD EPYC).", "r²SCAN+rVV10 single point, 2 runs (79 atoms): 682 to 689 s each on 8 vCPUs (Intel Xeon).", "rev-vdW-DF2 relaxation (79 atoms): 2,330 s on 8 vCPUs (Intel Xeon).", "rev-vdW-DF2 single point (79 atoms): 112 s on 8 vCPUs (AMD EPYC).", "vdW-DF2 relaxation (79 atoms): 1,124 s on 8 vCPUs (AMD EPYC).", "vdW-DF2 single point (79 atoms): 68 s on 16 vCPUs (AMD EPYC)."]}